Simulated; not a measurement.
{"formula": "Pd5Pt4Au", "space_group": "P4/mmm", "property": "relaxed structure and formation energy", "method": {"name": "r²SCAN", "program": "our DFT code", "known_error": "On alloys and other crystals with few anions or none in our tests, it missed measured formation enthalpies by 0.05 eV per atom and volumes by 1.5% on average. Its competing phases and elements may have used any of our builds. Put on one zero, their energies agreed within 0.13 meV per atom in nine of ten, but about one magnetic run in fifty ended in another state."}, "notes": ["A learned potential took the relaxation's first steps, and DFT finished it. No distortion of lower symmetry was looked for, except any that an order of spins or orbitals brings, so the crystal may be unstable against one.", "The values with spin–orbit coupling rest on a further run, with no atom moved and the spins started along c. All the others leave it out. In our tests on six compounds, our DFT code and VASP differed by 0.01 eV per atom on average in the coupling's effect on the formation energy.", "The hull is built from a list of measured and predicted phases of these elements, in the same method. Most of those were relaxed by a learned potential and then loosely by DFT, which in a few left the potential's cell as it was.", "In our tests the cohesive energies of 22 transition metals missed by 0.4 eV per atom on average, and a compound carries its elements' errors in proportion.", "The states at the Fermi level are averaged over about 0.1 eV.", "A label such as Pd1 counts that element's sites, in the structure's order.", "The formation energy is relative to fcc Pd (ferromagnetic in r²SCAN, unlike the real metal; the moments lower that metal by about 10 meV per Pd atom), fcc Pt and fcc Au.", "Our list of phases has no other structure of this formula, so none was compared."], "caution": "Some of these results are doubtful; see the notes after them.", "values": {"formation_energy_eV_per_atom": -0.039, "energy_above_hull_meV_per_atom": 15, "cohesive_energy_eV_per_atom": 4.7, "band_gap_eV": 0.0, "states_at_fermi_level_per_eV_per_atom": 1.36, "unenhanced_sommerfeld_coefficient_mJ_per_K2_per_mol_of_atoms": 3.2, "density_g_per_cm3": 16.39, "volume_Å3_per_atom": 15.3, "magnetic_order": "ferromagnetic", "kind_of_order_is_decided_in_this_method": false, "net_moment_μB_per_formula_unit": 2.43, "formation_energy_with_spin_orbit_eV_per_atom": -0.05, "band_gap_with_spin_orbit_eV": 0.0, "dimensions_of_bonding": 3, "is_polar": false, "nearest_neighbours_Å": {"Pd–Pt": 2.77, "Au–Au": 2.78}, "neighbours": {"Pd1": "8 Pt at 2.78 Å and 4 Pd at 2.78 Å [cuboctahedron]", "Pd2": "8 Pt at 2.77 Å and 4 Pd at 2.78 Å [cuboctahedron]", "Pd3": "4 Pt at 2.78 Å, 4 Pd at 2.78 Å and 4 Au at 2.85 Å [cuboctahedron]", "Pt1": "8 Pd (4 at 2.77 and 4 at 2.78 Å) and 4 Pt at 2.78 Å [cuboctahedron]", "Pt2": "8 Pd (4 at 2.77 and 4 at 2.78 Å) and 4 Pt at 2.78 Å [cuboctahedron]", "Au": "4 Au at 2.78 Å and 8 Pd at 2.85 Å [cuboctahedron]"}, "lowest_mixture_of_other_formulas": [{"formula": "PdPt", "space_group": "R-3m", "share_of_atoms": 0.8, "formation_energy_eV_per_atom": -0.04, "structure_is_from": "the Materials Project"}, {"formula": "PdAu", "space_group": "I4_1/amd", "share_of_atoms": 0.2, "formation_energy_eV_per_atom": -0.111, "structure_is_from": "our own calculations"}], "energy_above_that_mixture_meV_per_atom": 15}, "structure": {"cell": {"a": 2.782, "c": 19.759}, "sites": [["Pd", "1a", 0, 0, 0], ["Pd", "2g", 0, 0, 0.1977], ["Pd", "2g", 0, 0, 0.3953], ["Pt", "2h", 0.5, 0.5, 0.0991], ["Pt", "2h", 0.5, 0.5, 0.2962], ["Au", "1d", 0.5, 0.5, 0.5]], "relaxed_in": "r²SCAN", "before_relaxation": {"source": "a calculated one from the Alexandria database", "space_group": "P4/mmm", "cell": {"a": 2.804, "c": 19.923}, "sites": [["Pd", "1a", 0, 0, 0], ["Pd", "2g", 0, 0, 0.1974], ["Pd", "2g", 0, 0, 0.395], ["Pt", "2h", 0.5, 0.5, 0.0989], ["Pt", "2h", 0.5, 0.5, 0.2959], ["Au", "1d", 0.5, 0.5, 0.5]]}}, "notes_on_the_results": {"notes": ["The relaxed crystal is itself among the listed phases, one from Alexandria.", "The magnetic order is undecided, since the lowest states are too close to rank with confidence. DFT often gives a metal weak moments that the real one lacks, so this one's may not be real.", "Its states at the Fermi level have no value with spin–orbit coupling, since the ground state and the further runs with it and without it don't all have the same net moment, which may or may not be the coupling's doing.", "The moments vanish in a run with spin–orbit coupling, so the magnetic order that is given may exist only without it."]}, "run_times": {"relaxation_and_ground_state": ["The learned potential PET-MAD, first guess at the structure, which DFT may not use (10 atoms): 11 s on 4 vCPUs (AMD EPYC).", "Our DFT code, r²SCAN single point, 12 runs (10 atoms): from 12 s (288 k-points, light settings) to 29 s (288 k-points, spin-polarised, light settings) on 4 vCPUs, summing to 4.8 min.", "Our DFT code, r²SCAN single point, 4 runs (spin-polarised): from 17 s (10 atoms, 676 k-points) to 43 s (20 atoms, 338 k-points) on 16 vCPUs (AMD EPYC), summing to 1.9 min.", "Our DFT code, r²SCAN relaxation, 3 runs (spin-polarised): from 16 s (10 atoms, 242 k-points, 5 steps) to 64 s (20 atoms, 338 k-points, 4 steps) on 16 vCPUs (AMD EPYC), summing to 1.9 min.", "Our DFT code, r²SCAN single point with band energies (10 atoms, 676 k-points, bands at 167 k-points, spin-polarised): 23 s on 16 vCPUs (AMD EPYC).", "Our DFT code, r²SCAN single point with density of states (10 atoms, 162 k-points, 1,296-point k-mesh for the density of states, spin-polarised): 21 s on 16 vCPUs (AMD EPYC).", "Our DFT code, r²SCAN+SOC single point with density of states, 2 runs (10 atoms, 162 k-points, 1,296-point k-mesh for the density of states): 45 to 50 s each on 16 vCPUs (AMD EPYC).", "Our DFT code, r²SCAN+SOC single point with density of states (10 atoms, 162 k-points, 1,296-point k-mesh for the density of states): 13 min on 16 vCPUs (AMD EPYC).", "Together these used 5.5 vCPU-hours."]}}